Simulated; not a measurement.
{"title": "SiH₃CH₃(g) → SiH₂CH₃* + H*, at the two atoms of one dimer (bare Si and bare Si) on Si(001)-2×1, with one C atom just under the site", "sort": "dissociative adsorption", "process": "epitaxy on Si from the vapour, or its doping, pretreatment or contamination", "equation": "SiH₃CH₃(g) → SiH₂CH₃* + H*", "surface": "Si(001)-2×1, with one C atom just under the site: rows of dimers, eight to a cell. It is clean. The site is the two atoms of one dimer (Si and Si), which are bare. In the equation, * marks a group on the surface.", "molecules": ["methylsilane"], "series": [{"series": "dissociative adsorption, as a guest atom changes (reaction: SiH₃CH₃(g) → SiH₂CH₃* + H*; crystal: Si; face: (001)-2×1; cover of the other sites: none; at the two atoms of one dimer (bare Si and bare Si))", "what_changes": "a guest atom", "here": "with one C atom just under the site"}, {"series": "dissociative adsorption, as the reaction changes (crystal: Si; face: (001)-2×1; cover of the other sites: none; a guest atom: with one C atom just under the site; at the two atoms of one dimer (bare Si and bare Si))", "what_changes": "the reaction", "here": "SiH₃CH₃(g) → SiH₂CH₃* + H*"}], "method": {"slab": "The slab has 7 atomic layers, and was built at the bulk's r²SCAN+rVV10 lattice constants. Its lowest two layers are held, as is the underside's ending of H. The top's reconstruction and cover were chosen, and weren't tested against others. For this record DFT relaxed all but the 64 held atoms of the slab's 144 (Si₁₁₁CH₃₂), in a periodic cell of 15.37 by 15.37 Å at 90° (2.36 nm²) that is 25 Å high.", "dft": "Plane-wave PAW DFT in our DFT code, with a cutoff of 510 eV (around which the plane waves fade out), the single k-point (0.25, 0.25), Gaussian smearing of 0.02 eV and a dipole correction. Each gas is one molecule in a box, at the same cutoff. Structures were converged on r²SCAN+rVV10's own forces, to 0.03 eV/Å unless a doubt says otherwise, by our optimiser, in which a learned potential only chooses the next point. Each energy is then a single point with a search for lower electronic states, magnetic ones included. The values in HSE06-D3(BJ), rev-vdW-DF2 and RPBE are such single points on r²SCAN+rVV10's structures, and not those methods' own minima or saddles. RPBE has no dispersion term, so can put a state that dispersion binds, as it does a large adsorbed molecule, far too high.", "search": "Paths were searched with the potential PET-MAD (PET-MAD-S 1.6, learned from r²SCAN without spin), with D3(BJ) added. From 2 choices of reacting atoms it relaxed 220 poses with the bonds half made, tried to climb from 39 of them to saddles, and drove the bonds from 36 other starts, and found 16 paths, repeats included. Some of those tries were on this slab with its other bare atoms of group IV capped by H, since the potential can let them catch the fragments. A saddle from there was only a first guess on the bare slab. 2 of the lowest paths were then tried in DFT. The record gives one that runs downhill from the gas if there is one, and otherwise the lowest, preferring those without side reactions. Each saddle has a negative curvature in DFT, and was followed down on both sides. A lower path, or another reaction altogether, may exist. Any barrier between the gas and the path's start wasn't searched for in DFT.", "zero_point_terms": "They are harmonic, from the vibrations of 15 atoms at and around the reacting bonds, with all the others held. Each is for r²SCAN+rVV10's own states, and needn't suit a method whose value is between others. ", "warnings": "The optimiser's points go through the program's interface for dynamics, which can warn of a trajectory's energy whenever the search jumps to an unrelated structure. A real change of electronic state at a given structure shows against its single point, and is then listed as a doubt."}, "known_errors": ["This sort of step missed our check against measurements. Against 3 measured activation energies of hydrides' and HCl's sticking on Si(001) and Ge(001), with zero-point terms added and the lowest of our mechanisms for each, r²SCAN+rVV10 was off by 0.33 eV on average (98% of their mean size), and too low in each. On the same structures the error was 0.26 eV (77%) in HSE06-D3(BJ), 0.21 eV (62%) in rev-vdW-DF2, 0.19 eV (57%) in RPBE. An apparent activation energy of sticking is only a rough measure of the saddle's energy from the gas.", "In 94 random steps of this kind, a second search with two to four times the tries found a path more than 0.1 eV lower, or one with no barrier, in 6, where barriers averaged 1.0 eV. Six slower ones hadn't ended, and neither search can find a mechanism that wasn't among its routes.", "On our structures, mostly of non-metals, VASP's single points repeated 133 of r²SCAN+rVV10's barriers to 0.008 eV on average (1% of their mean size), and 159 reaction energies to 0.012 eV (1%). A finer k-mesh moved such values by under 0.01 eV on average (under 1%), and by 0.17 eV at most.", "Energies are electronic ones, extrapolated to no smearing, with no zero-point, thermal or entropy terms and no spin–orbit coupling. They hold for this slab and coverage, and the slab's size wasn't varied for this case."], "reacting_bonds": {"site_and_mechanism": "SiH₂CH₃ goes to a surface Si atom and H to the other", "bonds_to_form": ["Si145–Si12", "H150–Si11"], "bonds_to_break": ["Si145–H150"]}, "outcome": "One saddle was found on the path.", "values": [{"quantity": "barrier", "definition": "The energy of the saddle less that of the adsorbed complex. The path itself starts 0.06 eV above the latter, and no barrier between those two was calculated.", "eV": {"r²SCAN+rVV10": 0.28, "HSE06-D3(BJ)": 0.33, "rev-vdW-DF2": 0.37, "RPBE": 0.32}, "agreement": "The slab's 3 methods with dispersion span 0.09 eV, or 32% of r²SCAN+rVV10's value.", "zero_point_term_to_add_eV": {"r²SCAN+rVV10": 0.01}}, {"quantity": "saddle's energy from the gas", "definition": "The energy of the saddle less that of the reactants apart. It's negative where the saddle lies below the gas's level.", "eV": {"r²SCAN+rVV10": -0.29, "HSE06-D3(BJ)": -0.44, "rev-vdW-DF2": -0.19, "RPBE": 0.27}, "agreement": "The slab's 3 methods with dispersion agree on the sign, and span 0.25 eV, or 86% of r²SCAN+rVV10's value. RPBE, without dispersion, has the opposite sign to r²SCAN+rVV10.", "zero_point_term_to_add_eV": {"r²SCAN+rVV10": 0.01}}, {"quantity": "reverse barrier", "definition": "The energy of the saddle less that of the path's end.", "eV": {"r²SCAN+rVV10": 2.17, "HSE06-D3(BJ)": 2.17, "rev-vdW-DF2": 2.05, "RPBE": 2.08}, "agreement": "The slab's 3 methods with dispersion span 0.12 eV, or 6% of r²SCAN+rVV10's value.", "zero_point_term_to_add_eV": {"r²SCAN+rVV10": -0.04}}, {"quantity": "adsorption energy", "definition": "The energy of the adsorbed complex less that of the reactants apart. It's negative where the gas binds, before it reacts. Only places near the reacting sites were searched.", "eV": {"r²SCAN+rVV10": -0.57, "HSE06-D3(BJ)": -0.76, "rev-vdW-DF2": -0.56, "RPBE": -0.05}, "agreement": "The slab's 3 methods with dispersion agree on the sign, and span 0.20 eV, or 35% of r²SCAN+rVV10's value. RPBE, without dispersion, has the same sign as r²SCAN+rVV10.", "zero_point_term_to_add_eV": {"r²SCAN+rVV10": 0.01}}, {"quantity": "reaction energy", "definition": "The energy of the path's end less that of the reactants apart. It's negative where the step releases energy. The product is the minimum in which this path ends, and may not be the lowest.", "eV": {"r²SCAN+rVV10": -2.45, "HSE06-D3(BJ)": -2.61, "rev-vdW-DF2": -2.24, "RPBE": -1.81}, "agreement": "The slab's 3 methods with dispersion agree on the sign, and span 0.37 eV, or 15% of r²SCAN+rVV10's value. RPBE, without dispersion, has the same sign as r²SCAN+rVV10.", "zero_point_term_to_add_eV": {"r²SCAN+rVV10": 0.06}}], "rate_constants": {"about": "log₁₀ of rates in s⁻¹ over one saddle at one site, by harmonic transition-state theory. Each takes its method's energies, and r²SCAN+rVV10's quantum vibrations of the atoms that the zero-point terms cover, with those under 50 cm⁻¹ raised to that. The spread is that of the methods with dispersion. It isn't the whole error, since tunnelling, other paths, anharmonic motion and the other atoms' entropy are left out. None is given where a barrier is too low for the theory, or from a molecule that the method binds by under 3kT. They haven't been checked against measurements, and aren't rates of growth or etching.", "tables": [{"of": "From the gas over the saddle. It's for a free site and an ideal gas at 1 Torr, and holds while adsorbed molecules mostly desorb again. None is given where they would mostly fill the site.", "rates": [{"celsius": 400, "log10_per_second": {"r²SCAN+rVV10": 3.4, "HSE06-D3(BJ)": 4.5, "rev-vdW-DF2": 2.7, "RPBE": -0.8}, "spread_in_decades": 1.8}, {"celsius": 600, "log10_per_second": {"r²SCAN+rVV10": 3.1, "HSE06-D3(BJ)": 3.9, "rev-vdW-DF2": 2.5, "RPBE": -0.1}, "spread_in_decades": 1.4}, {"celsius": 800, "log10_per_second": {"r²SCAN+rVV10": 2.9, "HSE06-D3(BJ)": 3.6, "rev-vdW-DF2": 2.5, "RPBE": 0.3}, "spread_in_decades": 1.1}, {"celsius": 1000, "log10_per_second": {"r²SCAN+rVV10": 2.8, "HSE06-D3(BJ)": 3.4, "rev-vdW-DF2": 2.5, "RPBE": 0.6}, "spread_in_decades": 0.9}]}, {"of": "From the adsorbed complex over the saddle. The molecule can desorb instead, so this doesn't rank gases by how readily they react. ", "rates": [{"celsius": 400, "log10_per_second": {"r²SCAN+rVV10": 9.8, "HSE06-D3(BJ)": 9.5, "rev-vdW-DF2": 9.1, "RPBE": null}, "spread_in_decades": 0.7}, {"celsius": 600, "log10_per_second": {"r²SCAN+rVV10": 10.3, "HSE06-D3(BJ)": 10.0, "rev-vdW-DF2": 9.8, "RPBE": null}, "spread_in_decades": 0.5}, {"celsius": 800, "log10_per_second": {"r²SCAN+rVV10": 10.6, "HSE06-D3(BJ)": 10.4, "rev-vdW-DF2": 10.2, "RPBE": null}, "spread_in_decades": 0.4}, {"celsius": 1000, "log10_per_second": {"r²SCAN+rVV10": 10.8, "HSE06-D3(BJ)": 10.6, "rev-vdW-DF2": 10.4, "RPBE": null}, "spread_in_decades": 0.4}]}, {"of": "Backwards from the path's end over the saddle.", "rates": [{"celsius": 400, "log10_per_second": {"r²SCAN+rVV10": -3.2, "HSE06-D3(BJ)": -3.3, "rev-vdW-DF2": -2.3, "RPBE": -2.5}, "spread_in_decades": 1.0}, {"celsius": 600, "log10_per_second": {"r²SCAN+rVV10": 0.5, "HSE06-D3(BJ)": 0.4, "rev-vdW-DF2": 1.2, "RPBE": 1.0}, "spread_in_decades": 0.8}, {"celsius": 800, "log10_per_second": {"r²SCAN+rVV10": 2.8, "HSE06-D3(BJ)": 2.7, "rev-vdW-DF2": 3.3, "RPBE": 3.2}, "spread_in_decades": 0.6}, {"celsius": 1000, "log10_per_second": {"r²SCAN+rVV10": 4.4, "HSE06-D3(BJ)": 4.3, "rev-vdW-DF2": 4.8, "RPBE": 4.7}, "spread_in_decades": 0.5}]}]}, "notes": ["HSE06-D3(BJ)'s values are less sure, since the program warned of the surface before the step, the saddle, the path's end and the adsorbed complex (dispersion reference change)."], "states": {"about": "All of these are r²SCAN+rVV10's, unless a key names another method. An atom's number is its place in the cell, and a bonded neighbour is any atom within about 1.3 times the sum of the covalent radii, which at a saddle can be a mere contact. Energies count from the surface before the step, with any arriving gas far away. An imaginary wavenumber is from DFT's curvature along a direction that the optimiser's model gave, so its size is a lower limit. Stiff vibrations are the harmonic ones above 1300 cm⁻¹, of the atoms around the reacting bonds alone. Bader's charges are left out where their basins were doubtful, and on a slab with covalent bonds between like atoms, where their signs can mislead. Löwdin's are on another scale, and are too positive by the electrons that their orbitals miss, as their mean shows. A slab's gap and edges are those of the whole thin slab at its k-points, surface states and underside included, so they aren't the material's own. Those points omit Γ, so they can overstate even the slab's gap, and serve only to compare states. Where a molecule has no bound empty level, its LUMO is a state of its box. The dipole is the whole cell's, and is positive where its positive end is on top.", "in_order": [{"state": "the surface before the step", "is": "a minimum", "bonded_neighbours_Å": {"Si11": "C23 1.93, Si12 2.30, Si27 2.37", "Si12": "Si11 2.30, Si24 2.35, Si28 2.38"}, "loewdin_charges_e": {"Si11": 0.48, "Si12": -0.1, "mean of all atoms": 0.04}, "gap_eV": {"r²SCAN+rVV10": 0.5, "HSE06-D3(BJ)": 0.83}, "band_edges_from_the_vacuum_eV": {"r²SCAN+rVV10": {"highest_filled": -5.21, "lowest_empty": -4.71}, "HSE06-D3(BJ)": {"highest_filled": -5.34, "lowest_empty": -4.51}}, "dipole_e_Å": -0.33}, {"state": "the arriving gas", "is": "a molecule of SiCH₆", "lengths_Å": {"Si145–H150": 1.48}, "stiff_vibrations_per_cm": [1457, 1458, 2216, 2217, 2221, 3039, 3117, 3118], "bonded_neighbours_Å": {"Si145": "H152 1.48, H151 1.48, H150 1.48, C146 1.87", "H150": "Si145 1.48"}, "loewdin_charges_e": {"Si145": 0.74, "H150": -0.1, "mean of all atoms": 0.04}, "homo_lumo_gap_eV": {"r²SCAN+rVV10": 8.06, "HSE06-D3(BJ)": 8.33}}, {"state": "the adsorbed complex", "is": "a minimum off the path, the lowest that was found with the gas whole, which may lie at another site", "energy_eV": -0.57, "lengths_Å": {"Si145–H150": 1.56, "H150–Si7": 1.74, "Si145–Si7": 3.29}, "stiff_vibrations_per_cm": [1436, 1451, 1933, 2236, 2258, 3029, 3107, 3134], "bonded_neighbours_Å": {"Si7": "H150 1.74, C23 1.93, Si19 2.39, Si8 2.43", "Si145": "H152 1.48, H151 1.48, H150 1.56, C146 1.85", "H150": "Si145 1.56, Si7 1.74"}, "loewdin_charges_e": {"Si7": 0.52, "Si145": 0.85, "H150": -0.14, "mean of all atoms": 0.04}, "gap_eV": {"r²SCAN+rVV10": 0.51, "HSE06-D3(BJ)": 0.89}, "dipole_e_Å": 0.16, "other_bonds_since_the_reactants": "Si7–H150 formed"}, {"state": "the path's start", "is": "a minimum", "energy_eV": -0.51, "lengths_Å": {"Si145–Si12": 4.02, "H150–Si11": 1.79, "Si145–H150": 1.55}}, {"state": "the saddle", "is": "a saddle", "energy_eV": -0.29, "lengths_Å": {"Si145–Si12": 3.02, "H150–Si11": 1.6, "Si145–H150": 1.7}, "angles_deg": {"H150–Si145–Si12": 76, "Si145–H150–Si11": 120}, "imaginary_wavenumber_per_cm": 162, "stiff_vibrations_per_cm": [1444, 1447, 1732, 2224, 2264, 3013, 3098, 3114], "bonded_neighbours_Å": {"Si11": "H150 1.60, C23 1.95, Si12 2.35, Si27 2.42, Si145 2.86", "Si12": "Si24 2.33, Si11 2.35, Si28 2.36", "Si145": "H151 1.48, H152 1.48, H150 1.70, C146 1.87, Si11 2.86", "H150": "Si11 1.60, Si145 1.70"}, "loewdin_charges_e": {"Si11": 0.49, "Si12": -0.14, "Si145": 0.81, "H150": -0.09, "mean of all atoms": 0.04}, "gap_eV": {"r²SCAN+rVV10": 0.44, "HSE06-D3(BJ)": 0.74}, "dipole_e_Å": 0.11}, {"state": "the path's end", "is": "a minimum", "energy_eV": -2.45, "lengths_Å": {"Si145–Si12": 2.35, "H150–Si11": 1.49, "Si145–H150": 3.98}, "stiff_vibrations_per_cm": [1450, 1455, 2158, 2181, 2189, 3026, 3110, 3115], "bonded_neighbours_Å": {"Si11": "H150 1.49, C23 1.97, Si27 2.41, Si12 2.43", "Si12": "Si24 2.34, Si145 2.35, Si28 2.38, Si11 2.43", "Si145": "H151 1.49, H152 1.49, C146 1.87, Si12 2.35", "H150": "Si11 1.49"}, "loewdin_charges_e": {"Si11": 0.42, "Si12": -0.03, "Si145": 0.61, "H150": -0.07, "mean of all atoms": 0.04}, "gap_eV": {"r²SCAN+rVV10": 0.59, "HSE06-D3(BJ)": 0.96}, "dipole_e_Å": -0.13}]}, "structures": {"about": "Positions in Å of the reacting groups and the atoms that hold them, with the vacuum along +z. The slab is periodic in its plane, so two bonded atoms may be printed a cell apart. The minima and saddles are r²SCAN+rVV10's.", "the path's start": "Si11 8.56 7.36 14.32; Si12 10.76 7.59 15.11; C23 7.94 5.74 13.45; Si24 11.40 5.77 13.74; Si27 7.74 9.52 13.69; Si28 11.34 9.53 13.83; Si145 7.42 6.80 17.19; C146 5.61 6.59 17.58; H147 5.16 5.81 16.96; H148 5.49 6.30 18.62; H149 5.07 7.52 17.42; H150 7.45 7.25 15.72; H151 8.09 7.89 17.92; H152 8.20 5.54 17.23", "the saddle": "Si11 8.48 7.34 14.37; Si12 10.75 7.62 14.93; C23 7.92 5.72 13.44; Si24 11.41 5.74 13.72; Si27 7.73 9.55 13.72; Si28 11.36 9.60 13.80; Si145 8.83 7.07 17.20; C146 7.31 6.40 18.05; H147 7.04 5.41 17.67; H148 7.52 6.30 19.12; H149 6.45 7.06 17.93; H150 7.83 7.15 15.82; H151 9.08 8.48 17.57; H152 9.93 6.11 17.42", "the path's end": "Si11 8.34 7.29 14.63; Si12 10.72 7.60 14.93; C23 7.93 5.74 13.47; Si24 11.39 5.72 13.69; Si27 7.75 9.44 13.72; Si28 11.36 9.60 13.81; Si145 11.39 7.50 17.18; C146 10.19 6.55 18.27; H147 10.08 5.53 17.91; H148 10.57 6.52 19.29; H149 9.21 7.03 18.28; H150 7.63 7.09 15.93; H151 11.53 8.90 17.67; H152 12.74 6.88 17.19"}, "run_times": ["relaxations with the learned potential PET-MAD and D3(BJ) (144 atoms): 45 s on 8 vCPUs (Intel Xeon).", "r²SCAN+rVV10 relaxation in our DFT code, with the learned potential PET-MAD choosing the steps, 6 runs (144 to 152 atoms): 69 to 172 s each on 16 vCPUs (AMD EPYC).", "r²SCAN+rVV10 single point in our DFT code, with a search for lower electronic states, 9 runs (144 to 152 atoms): 125 to 158 s each on 16 vCPUs (AMD EPYC).", "search for the step's paths with the learned potential PET-MAD and D3(BJ), 2 runs (152 to 166 atoms): 3,438 to 6,258 s each on 16 vCPUs (AMD EPYC).", "r²SCAN+rVV10 relaxation of a molecule in our DFT code, with the learned potential PET-MAD choosing the steps (8 atoms): 19 s on 8 vCPUs (AMD EPYC).", "r²SCAN+rVV10 single point of a molecule in our DFT code, with a search for lower electronic states (8 atoms): 18 s on 8 vCPUs (AMD EPYC).", "r²SCAN+rVV10 search for saddles and their ends in our DFT code, with the learned potential PET-MAD choosing the steps (152 atoms): 1,467 s on 16 vCPUs (AMD EPYC).", "rev-vdW-DF2 single point of a molecule in our DFT code, with a search for lower electronic states (8 atoms): 14 s on 8 vCPUs (AMD EPYC).", "RPBE single point of a molecule in our DFT code, with a search for lower electronic states (8 atoms): 9 s on 8 vCPUs (AMD EPYC).", "HSE06-D3(BJ) single point of a molecule in our DFT code, with a search for lower electronic states (8 atoms): 14 s on 8 vCPUs (AMD EPYC).", "rev-vdW-DF2 single point in our DFT code, with a search for lower electronic states (144 atoms): 65 s on 16 vCPUs (AMD EPYC).", "RPBE single point in our DFT code, with a search for lower electronic states (144 atoms): 73 s on 16 vCPUs (AMD EPYC).", "HSE06-D3(BJ) single point in our DFT code, with a search for lower electronic states (144 atoms): 19 s on one H200.", "rev-vdW-DF2 single points on 3 structures in our DFT code, with a search for lower electronic states (152 atoms): 230 s on 16 vCPUs (AMD EPYC).", "RPBE single points on 3 structures in our DFT code, with a search for lower electronic states (152 atoms): 184 s on 16 vCPUs (AMD EPYC).", "HSE06-D3(BJ) single points on 3 structures in our DFT code, with a search for lower electronic states (152 atoms): 64 s on one H200.", "r²SCAN+rVV10 force constants by finite differences in our DFT code, 4 runs (144 to 152 atoms): 506 to 1,211 s each on 16 vCPUs (AMD EPYC).", "r²SCAN+rVV10 force constants by finite differences in our DFT code (8 atoms): 98 s on 8 vCPUs (AMD EPYC)."]}